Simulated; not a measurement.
{"formula": "Hf2ZrInB", "space_group": "P4/mmm", "property": "electric field gradients and quadrupole couplings", "method": {"name": "r²SCAN", "program": "dft", "known_error": "In our tests on 74 crystals, 83 quadrupole couplings of various elements lay typically 10% from the measured ones, and within 25% four times in five, though small ones can be far off."}, "notes": ["The gradients are for atoms at rest. Vzz is the tensor's principal value of largest size. A coupling is the size of eQVzz/h, for the isotope's tabulated quadrupole moment Q (Stone, IAEA, INDC(NDS)-0833, 2021).", "Spin–orbit coupling is left out, which can move the gradients at and beside Hf and In. In our tests it moved some heavy elements' by next to nothing, and Bi's in Bi₂Se₃ by over half."], "caution": "Some of these results are doubtful; see the notes after them.", "values": {"sites": {"Hf": {"Vzz_1e21_V_per_m2": -62.6, "asymmetry": 0.02, "isotope": "177Hf", "quadrupole_coupling_size_MHz": 5100, "highest_NQR_line_MHz": 1093}, "Zr": {"Vzz_1e21_V_per_m2": -25.1, "asymmetry": 0.0, "isotope": "91Zr", "quadrupole_coupling_size_MHz": 107, "highest_NQR_line_MHz": 32.0}, "In": {"Vzz_1e21_V_per_m2": 1.03, "asymmetry": 0.0, "Vzz_axis": "along c", "isotope": "115In", "quadrupole_coupling_size_MHz": 19.3, "highest_NQR_line_MHz": 3.22}, "B": {"Vzz_1e21_V_per_m2": 0.0}}}, "structure": {"cell": {"a": 4.589, "c": 4.649}, "sites": [["Hf", "2e", 0, 0.5, 0.5], ["Zr", "1a", 0, 0, 0], ["In", "1c", 0.5, 0.5, 0], ["B", "1b", 0, 0, 0.5]], "relaxed_in": "r²SCAN", "starting_structure": "a calculated one from the Alexandria database"}, "ground_state": {"method": "r²SCAN", "program": "dft", "energy_above_hull_meV_per_atom": 34, "magnetic_order": "none"}, "notes_on_the_results": {"notes": ["By Löwdin's projections, In's p orbital along the axis of Vzz holds 0.90 electrons, and the two across it 0.90 each on average. These counts move charge from anions to cations, so they compare only between sites with like neighbours, and to about 0.03 electron. In our tests an imbalance of under 0.2 electron followed the gradient poorly.", "At B, Vzz is under 0.005 in size, and is counted as zero.", "At Hf and Zr, a coarser mesh of k-points may change the gradient by up to a quarter, or by 0.04 × 10²¹ V/m² where it is small."]}, "run_times": {"this_property": ["r²SCAN single point with electric field gradients, 2 runs (5 atoms): 20 s (1,800 k-points) and 36 s (3,888 k-points) on 4 vCPUs (AMD EPYC).", "r²SCAN single point (5 atoms, 896 k-points): 12 s on 4 vCPUs (AMD EPYC).", "Together these used 4.5 vCPU-minutes."]}}